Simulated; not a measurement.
{"formula": "Cs4Zr6BBr17", "space_group": "P-42_1m", "property": "Bader charges", "method": {"name": "r²SCAN+rVV10, with Bader's analysis of the density", "program": "our DFT code", "known_error": "In our tests on over 100 crystals, our DFT code's and VASP's mean charges of an element differed by 0.01 e in the median, and by about 0.3 e at most, in perchlorates, where our DFT code's match a calculation with all the electrons."}, "notes": ["Sites are numbered by element in the order of the structure's list, and are given only where an element's atoms differ by 0.05 e or more.", "A Bader charge is not an oxidation state: in a salt it's usually smaller, and in an alloy it also counts how the atoms share the space.", "Our own script averages the atoms' charges, and gives any maximum of the density on a bond between two like atoms of a non-metal or metalloid to those atoms.", "The remaining notes are on the crystal's structure and ground state.", "The gap of a halide in r²SCAN+rVV10 is typically 25 to 35% too narrow, by our tests."], "structure": {"cell": {"a": 12.545, "c": 11.512}, "sites": [["Cs", "8f", 0.024, 0.2231, 0.1611], ["Zr", "4e", 0.0936, 0.5936, 0.5191], ["Zr", "4e", 0.0937, 0.5937, 0.8059], ["Zr", "4e", 0.3687, 0.8687, 0.3406], ["B", "2c", 0, 0.5, 0.6626], ["Br", "2a", 0, 0, 0], ["Br", "2c", 0, 0.5, 0.3296], ["Br", "2c", 0, 0.5, 0.9955], ["Br", "4e", 0.2053, 0.7053, 0.3366], ["Br", "4e", 0.2075, 0.7075, 0.9779], ["Br", "4e", 0.2128, 0.7128, 0.6634], ["Br", "8f", 0.0408, 0.2403, 0.4989], ["Br", "8f", 0.045, 0.2431, 0.8242]], "relaxed_in": "r²SCAN+rVV10", "starting_structure": "a calculated one from the Materials Project"}, "values": {"mean_charges_e": {"Cs": 0.86, "Zr": 1.79, "B": -2.38, "Br": -0.69}, "charges_of_unlike_sites_e": {"Br1": -0.79, "Br2": -0.71, "Br3": -0.71, "Br4": -0.73, "Br5": -0.75, "Br6": -0.67, "Br7": -0.66, "Br8": -0.67}, "mean_basin_volumes_Å3": {"Cs": 38.8, "Zr": 14.1, "B": 17.4, "Br": 35.8}}, "ground_state": {"method": "r²SCAN+rVV10", "program": "our DFT code", "energy_above_hull_meV_per_atom": 0, "magnetic_order": "none"}, "notes_on_the_results": {"notes": ["The basins leave out 4% of the cell, where the density is under 0.001 electrons per bohr³."]}, "run_times": {"this_property": ["Our DFT code, r²SCAN+rVV10 single point with Bader charges (56 atoms, 36 k-points): 1.8 min on 16 vCPUs (AMD EPYC)."]}}